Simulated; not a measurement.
{"title": "H* + H* → H₂(g), at facing atoms of two dimer rows (Ge–H and Ge–H) on H-covered Ge(001)-2×1", "sort": "recombinative desorption", "process": "epitaxy on Ge from the vapour, or its doping, pretreatment or contamination", "equation": "H* + H* → H₂(g)", "surface": "H-covered Ge(001)-2×1: rows of dimers, eight to a cell. Each dangling bond bears H. The site is facing atoms of two dimer rows (Ge and Ge), which each bear H. In the equation, * marks a group on the surface.", "series": [{"series": "recombinative desorption, as the crystal changes (reaction: H* + H* → H₂(g); face: (001)-2×1; cover of the other sites: H; site: facing atoms of two dimer rows)", "what_changes": "the crystal", "here": "Ge, at facing atoms of two dimer rows (Ge–H and Ge–H)"}, {"series": "recombinative desorption, as the site changes (reaction: H* + H* → H₂(g); crystal: Ge; face: (001)-2×1; cover of the other sites: H)", "what_changes": "the site", "here": "at facing atoms of two dimer rows (Ge–H and Ge–H)"}, {"series": "recombinative desorption, as the cover of the other sites changes (reaction: H* + H* → H₂(g); crystal: Ge; face: (001)-2×1; at facing atoms of two dimer rows (Ge–H and Ge–H))", "what_changes": "the cover of the other sites", "here": "H"}, {"series": "recombinative desorption, as the reaction changes (crystal: Ge; face: (001)-2×1; cover of the other sites: H; site: facing atoms of two dimer rows)", "what_changes": "the reaction", "here": "H* + H* → H₂(g), at facing atoms of two dimer rows (Ge–H and Ge–H)"}, {"series": "recombinative desorption, as the site's atoms change (reaction: H* + H* → H₂(g); crystal: Ge; face: (001)-2×1; cover of the other sites: H; site: facing atoms of two dimer rows)", "what_changes": "the site's atoms", "here": "at facing atoms of two dimer rows (Ge–H and Ge–H)"}], "method": {"slab": "The slab has 7 atomic layers, and was built at the bulk's r²SCAN+rVV10 lattice constants. Its lowest two layers are held, as is the underside's ending of H. The top's reconstruction and cover were chosen, and weren't tested against others. For this record DFT relaxed all but the 64 held atoms of the slab's 160 (Ge₁₁₂H₄₈), in a periodic cell of 16.00 by 16.00 Å at 90° (2.56 nm²) that is 25 Å high.", "dft": "Plane-wave PAW DFT in our DFT code, with a cutoff of 510 eV (around which the plane waves fade out), the single k-point (0.25, 0.25), Gaussian smearing of 0.02 eV and a dipole correction. Each gas is one molecule in a box, at the same cutoff. Structures were converged on r²SCAN+rVV10's own forces, to 0.03 eV/Å unless a doubt says otherwise, by our optimiser, in which a learned potential only chooses the next point. Each energy is then a single point with a search for lower electronic states, magnetic ones included. The values in HSE06-D3(BJ), rev-vdW-DF2 and RPBE are such single points on r²SCAN+rVV10's structures, and not those methods' own minima or saddles. RPBE has no dispersion term, so can put a state that dispersion binds, as it does a large adsorbed molecule, far too high.", "search": "Paths were searched with the potential PET-MAD (PET-MAD-S 1.6, learned from r²SCAN without spin), with D3(BJ) added. From 1 choice of reacting atoms it relaxed 95 poses with the bonds half made, tried to climb from 1 of them to saddles, and drove the bonds from 10 other starts, and found 11 paths, repeats included. One of the lowest paths was then tried in DFT. Each saddle has a negative curvature in DFT, and was followed down on both sides. A lower path, or another reaction altogether, may exist.", "clusters": "A value “on a cluster” is the slab's in HSE06-D3(BJ), plus the named method's less HSE06-D3(BJ)'s on H20Ge11, which is cut from each structure around the reacting atoms, with H on its 16 cut bonds. A gas is its own cluster. Those runs are our DFT code's, all-electron and scalar-relativistic, with the functionals in x2c-TZVPPall with added diffuse functions, and with no counterpoise correction. Whatever the cluster leaves out, such as most of a molecule's binding by dispersion, stays the hybrid's. As a test of the cut, the change from r²SCAN+rVV10 to HSE06-D3(BJ) in the barrier differs by 0.02 eV between cluster and slab, or 1% of that value.", "zero_point_terms": "They are harmonic, from the vibrations of 12 atoms at and around the reacting bonds, with all the others held. Each is for r²SCAN+rVV10's own states, and needn't suit a method whose value is between others."}, "known_errors": ["This sort of step missed our check against measurements. Against 6 measured barriers to the desorption of H₂ from Si, Ge and diamond, and of HCl and HBr from Ge, with zero-point terms added and the lowest of our mechanisms for each, r²SCAN+rVV10 was off by 0.33 eV on average (15% of their mean size), and too high in 4. On the same structures the error was 0.34 eV (15%) in HSE06-D3(BJ), 0.43 eV (19%) in rev-vdW-DF2, 0.49 eV (21%) in RPBE. Of 8 differences over 0.3 eV between those cases, r²SCAN+rVV10 had the right sign in 8, and was off by 0.63 eV (39%) on average. Most of the references rest on desorption peaks with an assumed prefactor, and are uncertain by about 15%. The largest misses, on diamond, are each for one mechanism. ", "In 94 random steps of this kind, a second search with two to four times the tries found a path more than 0.1 eV lower, or one with no barrier, in 6, where barriers averaged 1.0 eV. Six slower ones hadn't ended, and neither search can find a mechanism that wasn't among its routes.", "On our structures, mostly of non-metals, VASP's single points repeated 133 of r²SCAN+rVV10's barriers to 0.008 eV on average (1% of their mean size), and 159 reaction energies to 0.012 eV (1%). A finer k-mesh moved such values by under 0.01 eV on average (under 1%), and by 0.17 eV at most.", "Energies are electronic ones, extrapolated to no smearing, with no zero-point, thermal or entropy terms and no spin–orbit coupling. They hold for this slab and coverage, and the slab's size wasn't varied for this case."], "reacting_bonds": {"site_and_mechanism": "the two groups join and leave", "bonds_to_form": ["H159–H160"], "bonds_to_break": ["Ge11–H159", "Ge10–H160"]}, "outcome": "One saddle was found on the path.", "values": [{"quantity": "barrier", "definition": "The energy of the saddle less that of the surface before the step.", "eV": {"r²SCAN+rVV10": 2.13, "HSE06-D3(BJ)": 2.2, "rev-vdW-DF2": 1.7, "RPBE": 1.78, "ωB97M-V on a cluster": 2.73}, "agreement": "The slab's 3 methods with dispersion span 0.50 eV, or 23% of r²SCAN+rVV10's value.", "zero_point_term_to_add_eV": {"r²SCAN+rVV10": -0.15}}, {"quantity": "reverse barrier", "definition": "The energy of the saddle less that of the path's end.", "eV": {"r²SCAN+rVV10": 0.49, "HSE06-D3(BJ)": 0.54, "rev-vdW-DF2": 0.32, "RPBE": 0.42, "ωB97M-V on a cluster": null}, "agreement": "The slab's 3 methods with dispersion span 0.22 eV, or 45% of r²SCAN+rVV10's value.", "zero_point_term_to_add_eV": {"r²SCAN+rVV10": -0.05}}, {"quantity": "reaction energy", "definition": "The energy of the products apart less that of the surface before the step. It's negative where the step releases energy. The surface after is the lowest of 3 relaxed forms.", "eV": {"r²SCAN+rVV10": 1.68, "HSE06-D3(BJ)": 1.74, "rev-vdW-DF2": 1.46, "RPBE": 1.33, "ωB97M-V on a cluster": null}, "agreement": "The slab's 3 methods with dispersion agree on the sign, and span 0.28 eV, or 17% of r²SCAN+rVV10's value. RPBE, without dispersion, has the same sign as r²SCAN+rVV10.", "zero_point_term_to_add_eV": {"r²SCAN+rVV10": -0.13}}, {"quantity": "reaction energy before anything leaves", "definition": "The energy of the path's end less that of the surface before the step.", "eV": {"r²SCAN+rVV10": 1.64, "HSE06-D3(BJ)": 1.66, "rev-vdW-DF2": 1.39, "RPBE": 1.36, "ωB97M-V on a cluster": null}, "agreement": "The slab's 3 methods with dispersion agree on the sign, and span 0.27 eV, or 16% of r²SCAN+rVV10's value. RPBE, without dispersion, has the same sign as r²SCAN+rVV10.", "zero_point_term_to_add_eV": {"r²SCAN+rVV10": -0.09}}, {"quantity": "desorption energy of what leaves", "definition": "The energy of the products apart less that of the path's end. It includes the surface's relaxation afterwards, and no barrier to it was searched for.", "eV": {"r²SCAN+rVV10": 0.04, "HSE06-D3(BJ)": 0.08, "rev-vdW-DF2": 0.07, "RPBE": -0.03, "ωB97M-V on a cluster": null}, "agreement": "The slab's 3 methods with dispersion agree on the sign, and span 0.04 eV.", "zero_point_term_to_add_eV": {"r²SCAN+rVV10": -0.04}}], "rate_constants": {"about": "log₁₀ of rates in s⁻¹ over one saddle at one site, by harmonic transition-state theory. Each takes its method's energies, and r²SCAN+rVV10's quantum vibrations of the atoms that the zero-point terms cover, with those under 50 cm⁻¹ raised to that. The spread is that of the methods with dispersion. It isn't the whole error, since tunnelling, other paths, anharmonic motion and the other atoms' entropy are left out. None is given where a barrier is too low for the theory, or from a molecule that the method binds by under 3kT. They haven't been checked against measurements, and aren't rates of growth or etching.", "tables": [{"of": "From the surface before the step over the saddle.", "rates": [{"celsius": 300, "log10_per_second": {"r²SCAN+rVV10": -4.2, "HSE06-D3(BJ)": -4.8, "rev-vdW-DF2": -0.5, "RPBE": -1.1, "ωB97M-V on a cluster": -9.5}, "spread_in_decades": 9.0}, {"celsius": 400, "log10_per_second": {"r²SCAN+rVV10": -1.6, "HSE06-D3(BJ)": -2.1, "rev-vdW-DF2": 1.6, "RPBE": 1.1, "ωB97M-V on a cluster": -6.1}, "spread_in_decades": 7.7}, {"celsius": 500, "log10_per_second": {"r²SCAN+rVV10": 0.4, "HSE06-D3(BJ)": 0.0, "rev-vdW-DF2": 3.2, "RPBE": 2.7, "ωB97M-V on a cluster": -3.5}, "spread_in_decades": 6.7}]}]}, "notes": ["ωB97M-V on a cluster gave no energy for the path's end and the surface after the step. A closed shell or a doublet on the cluster can't stand for the slab's spin."], "states": {"about": "All of these are r²SCAN+rVV10's, unless a key names another method. An atom's number is its place in the cell, and a bonded neighbour is any atom within about 1.3 times the sum of the covalent radii, which at a saddle can be a mere contact. Energies count from the surface before the step, with any arriving gas far away. An imaginary wavenumber is from DFT's curvature along a direction that the optimiser's model gave, so its size is a lower limit. Stiff vibrations are the harmonic ones above 1300 cm⁻¹, of the atoms around the reacting bonds alone. Bader's charges are left out where their basins were doubtful, and on a slab with covalent bonds between like atoms, where their signs can mislead. Löwdin's are on another scale, and are too positive by the electrons that their orbitals miss, as their mean shows. Atoms' moments are Hirshfeld's. A slab's gap and edges are those of the whole thin slab at its k-points, surface states and underside included, so they aren't the material's own. Those points omit Γ, so they can overstate even the slab's gap, and serve only to compare states. Where a molecule has no bound empty level, its LUMO is a state of its box. The dipole is the whole cell's, and is positive where its positive end is on top.", "in_order": [{"state": "the surface before the step", "is": "a minimum", "energy_eV": 0.0, "lengths_Å": {"H159–H160": 4.43, "Ge11–H159": 1.54, "Ge10–H160": 1.54}, "stiff_vibrations_per_cm": [2047, 2049, 2052, 2056], "bonded_neighbours_Å": {"Ge10": "H160 1.54, Ge26 2.45, Ge22 2.45, Ge9 2.50", "Ge11": "H159 1.54, Ge23 2.45, Ge27 2.45, Ge12 2.50", "H159": "Ge11 1.54", "H160": "Ge10 1.54"}, "loewdin_charges_e": {"Ge10": 0.1, "Ge11": 0.1, "H159": -0.02, "H160": -0.02, "mean of all atoms": 0.03}, "gap_eV": {"r²SCAN+rVV10": 1.78, "HSE06-D3(BJ)": 2.17}, "band_edges_from_the_vacuum_eV": {"r²SCAN+rVV10": {"highest_filled": -5.12, "lowest_empty": -3.34}, "HSE06-D3(BJ)": {"highest_filled": -5.29, "lowest_empty": -3.12}}, "dipole_e_Å": 0.2}, {"state": "the path's start", "is": "a minimum", "energy_eV": 0.0, "lengths_Å": {"H159–H160": 4.43, "Ge11–H159": 1.54, "Ge10–H160": 1.54}}, {"state": "the saddle", "is": "a saddle", "energy_eV": 2.13, "lengths_Å": {"H159–H160": 1.09, "Ge11–H159": 1.91, "Ge10–H160": 1.91}, "angles_deg": {"Ge11–H159–H160": 155, "Ge10–H160–H159": 155}, "imaginary_wavenumber_per_cm": 1229, "stiff_vibrations_per_cm": [2033, 2035], "bonded_neighbours_Å": {"Ge10": "H160 1.91, Ge26 2.44, Ge22 2.44, Ge9 2.67", "Ge11": "H159 1.91, Ge23 2.44, Ge27 2.44, Ge12 2.67", "H159": "Ge11 1.91", "H160": "Ge10 1.91"}, "loewdin_charges_e": {"Ge10": 0.06, "Ge11": 0.06, "H159": -0.01, "H160": -0.01, "mean of all atoms": 0.03}, "gap_eV": {"r²SCAN+rVV10": 0.89, "HSE06-D3(BJ)": 1.22}, "dipole_e_Å": 0.17}, {"state": "the path's end", "is": "a minimum", "energy_eV": 1.64, "lengths_Å": {"H159–H160": 0.75, "Ge11–H159": 3.02, "Ge10–H160": 3.02}, "stiff_vibrations_per_cm": [2047, 2050, 4291], "bonded_neighbours_Å": {"Ge10": "Ge26 2.46, Ge22 2.46, Ge9 2.51", "Ge11": "Ge23 2.46, Ge27 2.46, Ge12 2.51", "H159": "H160 0.75", "H160": "H159 0.75"}, "loewdin_charges_e": {"Ge10": 0.02, "Ge11": 0.02, "H159": 0.03, "H160": 0.03, "mean of all atoms": 0.03}, "moments_muB": {"cell": 0.0, "Ge11": -0.51, "Ge10": 0.51}, "gap_eV": {"r²SCAN+rVV10": 0.9, "HSE06-D3(BJ)": 1.22}, "dipole_e_Å": 0.15}, {"state": "the surface after the step", "is": "a minimum", "stiff_vibrations_per_cm": [2046, 2049], "bonded_neighbours_Å": {"Ge10": "Ge22 2.46, Ge26 2.46, Ge9 2.52", "Ge11": "Ge23 2.46, Ge27 2.46, Ge12 2.52"}, "loewdin_charges_e": {"Ge10": 0.02, "Ge11": 0.02, "mean of all atoms": 0.03}, "moments_muB": {"cell": 0.0, "Ge11": -0.54, "Ge10": 0.54}, "gap_eV": {"r²SCAN+rVV10": 0.88, "HSE06-D3(BJ)": 1.21}, "band_edges_from_the_vacuum_eV": {"r²SCAN+rVV10": {"highest_filled": -5.0, "lowest_empty": -4.12}, "HSE06-D3(BJ)": {"highest_filled": -5.15, "lowest_empty": -3.94}}, "dipole_e_Å": 0.15}, {"state": "the leaving gas", "is": "a molecule of H₂", "lengths_Å": {"H159–H160": 0.74}, "stiff_vibrations_per_cm": [4434], "bonded_neighbours_Å": {"H159": "H160 0.74", "H160": "H159 0.74"}, "loewdin_charges_e": {"H159": 0.04, "H160": 0.04, "mean of all atoms": 0.04}, "homo_lumo_gap_eV": {"r²SCAN+rVV10": 10.91, "HSE06-D3(BJ)": 11.49}}]}, "structures": {"about": "Positions in Å of the reacting groups and the atoms that hold them, with the vacuum along +z. The slab is periodic in its plane, so two bonded atoms may be printed a cell apart. The minima and saddles are r²SCAN+rVV10's.", "the path's start": "Ge9 0.75 8.00 15.33; Ge10 3.25 8.00 15.33; Ge11 8.75 8.00 15.33; Ge12 11.25 8.00 15.33; Ge22 3.88 6.00 14.07; Ge23 8.12 6.00 14.07; Ge26 3.88 10.00 14.07; Ge27 8.12 10.00 14.07; H159 8.22 8.00 16.77; H160 3.79 8.00 16.77", "the saddle": "Ge9 1.06 8.00 15.47; Ge10 3.73 8.00 15.32; Ge11 8.27 8.00 15.32; Ge12 10.95 8.00 15.47; Ge22 3.94 5.97 13.98; Ge23 8.06 5.98 13.98; Ge26 3.94 10.02 13.98; Ge27 8.06 10.03 13.98; H159 6.55 8.00 16.13; H160 5.46 8.00 16.13", "the path's end": "Ge9 0.73 8.00 15.33; Ge10 3.25 8.00 15.37; Ge11 8.76 8.00 15.37; Ge12 11.27 8.00 15.33; Ge22 3.89 6.01 14.08; Ge23 8.11 6.01 14.08; Ge26 3.89 9.99 14.08; Ge27 8.11 9.99 14.08; H159 6.38 7.99 17.23; H160 5.63 8.00 17.23"}, "run_times": ["relaxations with the learned potential PET-MAD and D3(BJ) (160 atoms): 24 s on 8 vCPUs (Intel Xeon).", "search for the step's paths with the learned potential PET-MAD and D3(BJ) (160 atoms): 684 s on 16 vCPUs (Intel Xeon).", "r²SCAN+rVV10 relaxation in our DFT code, with the learned potential PET-MAD choosing the steps, 4 runs (158 to 160 atoms): 209 to 1,103 s each on 16 vCPUs (AMD EPYC, Intel Xeon).", "r²SCAN+rVV10 single point in our DFT code, with a search for lower electronic states, 8 runs (158 to 160 atoms): 457 to 2,133 s each on 16 vCPUs (AMD EPYC, Intel Xeon, Intel Xeon 6975P-C).", "r²SCAN+rVV10 search for saddles and their ends in our DFT code, with the learned potential PET-MAD choosing the steps (160 atoms): 2,986 s on 16 vCPUs (AMD EPYC).", "r²SCAN+rVV10 relaxation of a molecule in our DFT code, with the learned potential PET-MAD choosing the steps (2 atoms): 26 s on 8 vCPUs (Intel Xeon).", "r²SCAN+rVV10 single point of a molecule in our DFT code, with a search for lower electronic states (2 atoms): 22 s on 8 vCPUs (AMD EPYC 9755).", "rev-vdW-DF2 single point of a molecule in our DFT code, with a search for lower electronic states (2 atoms): 10 s on 8 vCPUs (AMD EPYC 9755).", "RPBE single point of a molecule in our DFT code, with a search for lower electronic states (2 atoms): 10 s on 8 vCPUs (Intel Xeon).", "HSE06-D3(BJ) single point of a molecule in our DFT code, with a search for lower electronic states (2 atoms): 10 s on 8 vCPUs (AMD EPYC 9755).", "rev-vdW-DF2 single point in our DFT code, with a search for lower electronic states (160 atoms): 181 s on 16 vCPUs (AMD EPYC).", "RPBE single point in our DFT code, with a search for lower electronic states (160 atoms): 141 s on 16 vCPUs (AMD EPYC).", "HSE06-D3(BJ) single point in our DFT code, with a search for lower electronic states (160 atoms): 45 s on one H100.", "rev-vdW-DF2 single points on 3 structures in our DFT code, with a search for lower electronic states (160 atoms): 1,201 s on 16 vCPUs (Intel Xeon 6975P-C).", "RPBE single points on 3 structures in our DFT code, with a search for lower electronic states (160 atoms): 1,659 s on 16 vCPUs (Intel Xeon).", "HSE06-D3(BJ) single points on 3 structures in our DFT code, with a search for lower electronic states (160 atoms): 132 s on one H100.", "r²SCAN+rVV10 force constants by finite differences in our DFT code, 4 runs (158 to 160 atoms): 1,790 to 6,959 s each on 16 vCPUs (AMD EPYC).", "r²SCAN+rVV10 force constants by finite differences in our DFT code (2 atoms): 41 s on 8 vCPUs (Intel Xeon).", "single points of a molecule or a capped cluster in HSE06-D3(BJ), ωB97M-V, r²SCAN+rVV10, in a triple-zeta basis, in our DFT code, 2 runs (31 atoms): 39 to 133 s each on 16 vCPUs (AMD EPYC 9755, Intel Xeon).", "single points of a molecule or a capped cluster in HSE06-D3(BJ), ωB97M-V, r²SCAN+rVV10, in a triple-zeta basis, in our DFT code (2 atoms): 5 s on 8 vCPUs (AMD EPYC)."]}